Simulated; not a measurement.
{"formula": "LiTlPaS3", "space_group": "Cmcm", "property": "refractive index and optical absorption", "method": {"name": "r²SCAN by independent particles, moved to HSE06's gap, without excitons, local fields, phonons or spin–orbit coupling", "program": "dft", "known_error": "We have no test on magnets, and in our tests on 54 other crystals with direct gaps over 1.2 eV, it missed the refractive index measured below the gap by 3% on average."}, "notes": ["Spin–orbit coupling, which is left out, splits a partly filled f shell, and may change the gap and this spectrum markedly.", "The onsets share the error of HSE06's gap. We have no test on such magnets, and in our tests on four magnetic dioxides of actinides HSE06 missed the measured gap by 0.3 eV on average.", "The remaining notes are on the crystal's structure and ground state.", "Few compounds of Pa have been made, so a missing competing phase is likelier than usual.", "A partly filled 5f shell has several states in r²SCAN, and a calculation can end in one that is up to 0.1 eV per atom above the lowest, with another gap and another ranking of the magnetic orders.", "r²SCAN puts the filled 5f levels of protactinium too high and the empty ones too low, so the real gap may be much wider than r²SCAN's.", "The ground state's two gaps alone don't show whether spin–orbit coupling has inverted the bands.", "With spin–orbit coupling a gap in r²SCAN is usually too narrow, unless the bands are inverted, so it needn't be nearer the real one than the gap without.", "r²SCAN can choose the wrong magnetic order, or give one to a crystal that really has none."], "caution": "Some of these results are doubtful; see the notes after them.", "values": {"refractive_index_at_long_wavelengths": 2.31, "electronic_permittivity": 5.35, "refractive_index_at_589_nm": 2.44, "refractive_index_at_589_nm_by_polarisation": {"along a": 2.51, "along b": 2.37, "along c": 2.42}, "birefringence_at_long_wavelengths": 0.114, "birefringence_at_589_nm": 0.139, "abbe_number": null, "onset_of_direct_absorption_at_1_per_μm_eV": 2.35, "onset_above_band_gap_eV": 0.04, "onset_of_direct_absorption_at_10_per_μm_eV": 4.7, "direct_absorption_at_589_nm_per_μm": 0, "efficiency_of_an_ideal_solar_cell_0.5_μm_thick_by_direct_absorption_percent": 13.5}, "structure": {"cell": {"a": 4.124, "b": 13.685, "c": 10.712}, "sites": [["Li", "4c", 0, 0.4539, 0.25], ["Tl", "4c", 0, 0.732, 0.25], ["Pa", "4a", 0, 0, 0], ["S", "4c", 0, 0.052, 0.25], ["S", "8f", 0, 0.3744, 0.0509]], "relaxed_in": "r²SCAN", "starting_structure": "a calculated one from the Open Quantum Materials Database"}, "ground_state": {"method": "r²SCAN", "program": "dft", "energy_above_hull_meV_per_atom": 15, "magnetic_order": "antiferromagnetic"}, "notes_on_the_results": {"notes": ["Every transition is moved up by 1.54 eV, which makes the least direct gap 2.33 eV, as in HSE06. That is also its band gap, to within 0.02 eV.", "The transition across r²SCAN's least direct gap is forbidden or nearly so: its Kane energy 2|p|²/m is under 0.01 eV. The first transition at that point whose mean Kane energy is 1 eV or more lies 2.76 eV higher.", "The polarisations' onsets lie close together: their spread, from where one reaches 1 per μm to where all do, is 0.04 eV.", "Up to 9 eV, the mean ε₂, smoothed by 0.1 eV, has peaks of 0.58 at 2.9 eV, 9.6 at 5.7 eV and 10 at 7.0 eV.", "The mean index rises by 0.1038 from 656 to 486 nm, for an Abbe number of 13.8, which doesn't count, since the crystal absorbs at or near those wavelengths.", "Sunlight (AM1.5G) offers 8.8 mA/cm² above the band gap of 2.31 eV, of which a film 500 nm thick on a mirror, with no reflection at its front, absorbs 7.3. With only the radiative loss of a perfect absorber with that gap, a film's efficiency would be 13.5%. That is as uncertain as the absorption near the edge.", "The shift exceeds the gap that it corrects, so the strength of the absorption near the edge is uncertain. Where that absorption is strong, the index is uncertain too, even at long wavelengths. In a magnet one shift for all transitions is crude, and those within an ion's own shell, which colour many such crystals, are missing. With Tl and Pa, spin–orbit coupling could lower the edge by anything from almost nothing to about 1.2 eV, and no value from this spectrum is corrected for that. If p, d or f levels of Tl and Pa form a band edge, spin–orbit coupling mixes them, which can brighten a weak or forbidden transition, though not one that parity forbids. r²SCAN misplaces the f levels of Pa, so the transitions from or to them are unreliable.", "The remaining notes are on the crystal's structure and ground state.", "The ground state's moments on protactinium are the spins alone, without the orbital moments that spin–orbit coupling brings. The real moments on protactinium, and their order, may be quite different, or they may vanish."]}, "run_times": {"this_property": ["HSE06 single point with band energies, 2 runs (24 atoms, 12 k-points, bands at 8 k-points, spin-polarised): 6.0 to 7.1 min each on 32 vCPUs.", "PBEsol+U single point, 2 runs (24 atoms, 4 k-points, spin-polarised): 13 s to 6.3 min each on 4 vCPUs.", "PBEsol+U search for the lowest filling of the orbitals (24 atoms, 4 k-points, spin-polarised, light settings): 2.1 min on 4 vCPUs (AMD EPYC).", "r²SCAN single point with independent-particle optics, 2 runs (24 atoms, 72 k-points, spin-polarised): 68 s (1 k-point for the optics, 84 empty bands) and 59 min (158 empty bands, k·p interpolation between the k-points) on 16 vCPUs (Intel Xeon).", "Together these used 24 vCPU-hours."]}}